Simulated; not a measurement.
{"formula": "BaGd2O4", "space_group": "Pnma", "property": "surface energy and band edges", "of": {"face": "(0 0 1)", "termination": "O, with O at 0.65 Å and Ba at 0.84 Å beneath it as cut"}, "method": {"name": "r²SCAN on a slab, with HSE06 for the band edges that are marked so", "program": "dft", "known_error": "Magnets with a gap are untested, and on ten faces of other crystals ionisation energies were on average 0.8 eV too low in r²SCAN and 0.4 eV off in HSE06, and up to 1.7 and 1.1 too low."}, "notes": ["Those differ slightly, which adds to the error of any difference between the runs, and can by itself fail a check.", "The slab was started in the crystal's magnetic order, and no other was tried at the face.", "The band edges are the crystal's own, and leave out the face's states in the gap.", "The moments are sizes, for each element's outermost atoms, however deep those lie. Each is within a sphere whose radius is about 0.4 of its atom's shortest bond, so a change in that bond at the face changes the value by that alone.", "The cut breaks 16.3 Ba–O (2.92 to 2.97 Å) and 5.4 Gd–O (2.32 Å) bonds per nm², for the two new faces together.", "The slab's atoms weren't shaken in DFT, so any distortion that orders the orbitals at the face may have been missed. In our tests with a U on six faces whose ions have a choice of orbitals, shaking lowered two surface energies, by 12 and 23%.", "The slab is bare and stoichiometric. A learned potential (PET-OMat, with Tb for Gd) chose its cut and starting positions, from which r²SCAN relaxed it, with its middle held. A reconstruction may have been missed.", "The remaining notes are on the crystal's structure and ground state.", "The gap in r²SCAN is typically 20 to 30% too narrow, by our tests.", "r²SCAN can choose the wrong magnetic order, or give one to a crystal that really has none."], "values": {"surface_energy_J_per_m2": 0.87, "ionisation_energy_eV": 4.9, "electron_affinity_eV": 1.26, "ionisation_energy_hse06_eV": 5.64, "electron_affinity_hse06_eV": 0.96, "gap_at_face_eV": 3.02, "filled_surface_states_above_valence_top_eV": 0.27, "empty_surface_states_below_conduction_bottom_eV": 0.34, "tensile_surface_stress_averaged_over_directions_N_per_m": -0.3, "outer_atoms_move_out_from_slab_middle_A": {"O": -0.27}, "moment_within_spheres_of_topmost_atoms_μB": {"Gd": 6.81}, "their_moment_within_spheres_in_the_crystal_μB": {"Gd": 6.85}}, "structure": {"cell": {"a": 10.499, "b": 3.514, "c": 12.26}, "sites": [["Ba", "4c", 0.2475, 0.25, 0.1484], ["Gd", "4c", 0.0759, 0.25, 0.3887], ["Gd", "4c", 0.0773, 0.25, 0.8898], ["O", "4c", 0.071, 0.25, 0.575], ["O", "4c", 0.2897, 0.25, 0.836], ["O", "4c", 0.3817, 0.25, 0.5187], ["O", "4c", 0.4826, 0.25, 0.2829]], "relaxed_in": "r²SCAN", "starting_structure": "a calculated one from the Materials Project", "slab": {"atoms": 56, "thickness_A": 24.5, "surface_cell": {"a": 3.51, "b": 10.5, "gamma": 90.0}}}, "ground_state": {"method": "r²SCAN", "program": "dft", "energy_above_hull_meV_per_atom": 0, "magnetic_order": "antiferromagnetic"}, "notes_on_the_results": {"notes": ["The remaining notes are on the crystal's structure and ground state.", "An estimate puts this formula's other structure higher. It rests on a stored DFT result in the DFT code's r²SCAN."]}, "run_times": {"this_property": ["The learned potential PET-OMat, first guess at the structure, which DFT may not use (28 atoms): 7 s on 4 vCPUs (Intel Xeon).", "The learned potential PET-OMat, screening and relaxations of candidate slabs, 4 runs: from 55 s (at most 96 atoms, 1 face) to 6.5 min (at most 200 atoms, 7 faces) on 16 vCPUs (AMD EPYC), summing to 12 min.", "r²SCAN relaxation in a fixed cell (28 atoms, 10 k-points, spin-polarised, cell with vacuum, 7 steps): 3.4 min on 4 vCPUs (Intel Xeon 6975P-C).", "r²SCAN relaxation in a fixed cell, 3 runs (spin-polarised, cell with vacuum): from 2.0 min (56 atoms, 10 k-points, 9 steps) to 6.1 min (112 atoms, 6 k-points, 8 steps) on 16 vCPUs (AMD EPYC), summing to 14 min.", "r²SCAN relaxation in a fixed cell (56 atoms, 6 k-points, spin-polarised, cell with vacuum, 7 steps): 8 s on one H100 GPU.", "r²SCAN single point, 8 runs (spin-polarised): from 23 s (28 atoms, 12 k-points, cell with vacuum) to 5.5 min (84 atoms, 12 k-points, cell with vacuum) on 16 vCPUs, summing to 18 min.", "r²SCAN single point, 2 runs (spin-polarised): 4 s (28 atoms, 24 k-points) and 5 s (56 atoms, 6 k-points, cell with vacuum) on one H100 GPU.", "r²SCAN single point, 2 runs (28 atoms, spin-polarised): 49 s (8 k-points, cell with vacuum) and 52 s (48 k-points) on 4 vCPUs (AMD EPYC).", "r²SCAN single point (84 atoms, 64 k-points, spin-polarised, cell with vacuum): 7.9 min on 32 vCPUs (AMD EPYC).", "r²SCAN single point with band energies, 2 runs (spin-polarised, cell with vacuum): 2.4 min (56 atoms, 12 k-points, bands at 23 k-points) and 9.4 min (112 atoms, 6 k-points, bands at 17 k-points) on 16 vCPUs (AMD EPYC).", "r²SCAN single point with band energies, 2 runs (28 atoms, bands at 1 k-point, spin-polarised): 51 s (12 k-points) and 71 s (24 k-points) on 4 vCPUs (AMD EPYC).", "HSE06 single point (28 atoms, 12 k-points, spin-polarised): 48 s on 16 vCPUs (AMD EPYC).", "HSE06 single point (28 atoms, 8 k-points, spin-polarised, cell with vacuum): 29 min on 16 vCPUs (AMD EPYC).", "HSE06 single point (56 atoms, 2 k-points, spin-polarised, cell with vacuum): 20 min on 32 vCPUs (AMD EPYC).", "Together these used 38 vCPU-hours and 17 s of an H100.", "These runs were for 4 cuts of its faces together."]}}